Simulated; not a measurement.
{"formula": "ZnWO4", "space_group": "P2/c", "property": "Seebeck coefficient against doping and temperature", "of": {"carriers": "electrons"}, "method": {"name": "Boltzmann equation at a constant relaxation time, on r²SCAN's bands with spin–orbit coupling", "program": "The DFT code and BoltzTraP2 26.3.1", "known_error": "In our only tests with gaps over 1 eV in r²SCAN, on three oxides and TiCoSb, whose gaps reach 2.2 eV, it fell short of all 14 measured coefficients, typically by a third."}, "notes": ["BoltzTraP2 interpolated the bands from 350 k-points that symmetry leaves distinct, and misses further points near the edges by about 1 meV.", "Each mass is that of one parabolic band with as many electrons and the same conductivity or Seebeck coefficient.", "The values without an axis are for grains of all orientations side by side. In so low a symmetry the axes are the conductivity's principal ones, which are found anew at each doping and temperature.", "While one sign of carrier conducts, the coefficient depends on how the relaxation time changes with energy, and not on its length. The second set of values has scattering in proportion to the density of states, which in doped crystals missed measurements by more, nearly always falling short, and sometimes had the wrong sign.", "The highest power factor is sought among the dopings of 10¹⁷ to 10²¹ per cm³ that give the coefficient the carriers' own sign, and leave the Fermi level within 0.5 eV of the gap.", "Doping only moves the Fermi level in the static crystal's bands, which is crude at 10²¹ per cm³. Phonon drag and polarons are left out, and whether the crystal can be so doped or so heated isn't calculated.", "The remaining notes are on the crystal's structure and ground state.", "In a wide-gap oxide of Ti, V, Nb, Ta, Mo or W, the gap in r²SCAN is typically 0 to 15% below the measured edge of absorption, by our tests."], "caution": "The crystal's structure or ground state is in some doubt; see the notes after the results.", "values": {"net_doping_per_cm3": [1e+18, 1e+19, 1e+20, 1e+21], "seebeck_coefficient_microvolt_per_K": {"300 K": [-555, -358, -176, -61], "600 K": [-662, -464, -272, -115], "900 K": [-726, -528, -332, -155]}, "seebeck_coefficient_with_scattering_by_density_of_states_microvolt_per_K": {"300 K": [-491, -295, -118, -11], "600 K": [-585, -388, -196, -39], "900 K": [-646, -447, -252, -75]}, "seebeck_coefficient_by_axis_microvolt_per_K": {"best conducting": {"300 K": [-557, -360, -177, -58], "600 K": [-659, -461, -268, -105], "900 K": [-716, -518, -322, -140]}, "second": {"300 K": [-558, -362, -180, -60], "600 K": [-662, -464, -271, -108], "900 K": [-720, -522, -326, -146]}, "third": {"300 K": [-543, -347, -164, -73], "600 K": [-670, -472, -284, -154], "900 K": [-762, -564, -370, -202]}}, "conductivity_over_relaxation_time_1e18_per_ohm_m_s": {"300 K": [0.017, 0.17, 1.7, 12], "600 K": [0.014, 0.14, 1.4, 11], "900 K": [0.011, 0.11, 1.1, 8.8]}, "conductivity_over_relaxation_time_by_axis_1e18_per_ohm_m_s": {"best conducting": {"300 K": [0.024, 0.24, 2.3, 17], "600 K": [0.019, 0.19, 1.9, 14], "900 K": [0.015, 0.15, 1.4, 11]}, "second": {"300 K": [0.019, 0.19, 1.9, 15], "600 K": [0.016, 0.16, 1.6, 12], "900 K": [0.012, 0.12, 1.2, 9.8]}, "third": {"300 K": [0.0089, 0.088, 0.8, 5.3], "600 K": [0.0069, 0.069, 0.66, 5.5], "900 K": [0.0059, 0.059, 0.58, 5.3]}}, "fermi_level_above_the_conduction_band_bottom_eV": {"300 K": [-0.1, -0.04, 0.03, 0.17], "600 K": [-0.27, -0.15, -0.02, 0.15], "900 K": [-0.47, -0.29, -0.11, 0.1]}, "conductivity_mass_in_electron_masses": {"300 K": [1.6, 1.6, 1.7, 2.3], "600 K": [2.0, 2.0, 2.1, 2.6], "900 K": [2.6, 2.6, 2.6, 3.2]}, "seebeck_mass_in_electron_masses": {"300 K": [1.6, 1.6, 1.7, 2.1], "600 K": [1.8, 1.8, 1.9, 2.1], "900 K": [2.0, 2.0, 2.0, 2.1]}, "highest_power_factor_over_relaxation_time_1e10_W_per_m_K2_s": {"300 K": 5.4, "600 K": 15, "900 K": 21}, "doping_at_that_power_factor_per_cm3": {"300 K": 2e+20, "600 K": 6e+20, "900 K": 8e+20}, "seebeck_coefficient_at_that_power_factor_microvolt_per_K": {"300 K": -129, "600 K": -143, "900 K": -168}, "gap_of_these_bands_eV": 3.28}, "structure": {"cell": {"a": 4.675, "b": 5.725, "c": 4.912, "beta": 90.57}, "sites": [["Zn", "2e", 0, 0.1797, 0.25], ["W", "2f", 0.5, 0.683, 0.25], ["O", "4g", 0.2438, 0.124, 0.5969], ["O", "4g", 0.2832, 0.394, 0.0635]], "relaxed_in": "r²SCAN", "starting_structure": "a measured one from the Crystallography Open Database"}, "ground_state": {"method": "r²SCAN", "program": "dft", "energy_above_hull_meV_per_atom": 0, "magnetic_order": "none"}, "notes_on_the_results": {"notes": ["The bands have a gap of 3.28 eV, against a gap of 3.29 eV without spin–orbit coupling.", "Within 0.3 eV of their bottom, the conduction bands have minima at the zone-boundary point k = (0, 0.5, 0) (one valley). Here k is in the reciprocal axes of the conventional cell. Valleys with a barrier of under 15 meV between them count as one.", "The remaining notes are on the crystal's structure and ground state.", "Learned potentials relaxed some other structures of this formula and put them higher, and DFT didn't calculate them, so one may still be lower."]}, "run_times": {"this_property": ["r²SCAN+SOC single point with band energies, 2 runs (12 atoms, 72 k-points): 25 s (bands at 93 k-points) and 1.9 min (bands at 297 k-points) on 16 vCPUs (AMD EPYC).", "BoltzTraP2, band interpolation and Boltzmann transport (12 atoms, 12 bands, 350 irreducible k-points): 6 s on 4 vCPUs (Intel Xeon).", "BoltzTraP2, band interpolation and search for valleys (12 atoms, 12 bands, 350 irreducible k-points): 2 s on 4 vCPUs (Intel Xeon).", "Together these used 37 vCPU-minutes."]}}